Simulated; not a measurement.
{"formula": "HfZr2Rh2PdAl3", "space_group": "Amm2", "property": "plasma frequency and Fermi velocity", "method": {"name": "r²SCAN", "program": "The DFT code and BoltzTraP2 26.3.1", "known_error": "In our tests on 28 metals, its plasma frequencies missed the measured ones by 13% in the median and were mostly too high, most of all in the magnets Fe and FeSn, at 1.7 and 2.6 times the measured."}, "notes": ["BoltzTraP2 interpolated the bands from 228 irreducible k-points. The sums over the Fermi surface are at 300 K, without spin–orbit coupling. The plasma frequency is Drude's, unscreened. All electrons are taken to have one mean free path λ, which isn't calculated. Correlations that make electrons heavier are left out."], "values": {"plasma_frequency_eV": 3.49, "rms_fermi_velocity_1e5_m_per_s": 4.17, "resistivity_times_mean_free_path_1e-16_ohm_m2": 18.3, "lowest_plasma_frequency_eV": 2.06, "highest_plasma_frequency_eV": 5.28, "resistivity_times_mean_free_path_along_best_axis_1e-16_ohm_m2": 8.7, "resistivity_times_mean_free_path_along_worst_axis_1e-16_ohm_m2": 42.7}, "structure": {"cell": {"a": 3.444, "b": 12.448, "c": 7.22}, "sites": [["Hf", "2a", 0, 0, 0], ["Zr", "4d", 0, 0.2042, 0.3879], ["Rh", "4e", 0.5, 0.1654, 0.0915], ["Pd", "2a", 0, 0, 0.5932], ["Al", "2b", 0.5, 0, 0.3314], ["Al", "4e", 0.5, 0.1297, 0.7232]], "relaxed_in": "r²SCAN", "starting_structure": "a calculated one from the Open Quantum Materials Database"}, "ground_state": {"method": "r²SCAN", "program": "dft", "energy_above_hull_meV_per_atom": 4, "magnetic_order": "none"}, "notes_on_the_results": {"notes": ["The plasma frequency is 5.28 eV along a, 2.09 along c and 2.06 along b, with a root mean square of 3.49. On their own k-mesh, these sums have 0.46 states per eV and atom at the Fermi level.", "The resistivity times λ is 8.70 × 10⁻¹⁶ Ω m² along a, 39.6 along c and 42.7 along b, with a harmonic mean of 18.3."]}, "run_times": {"this_property": ["r²SCAN single point with band energies (9 atoms, 288 k-points, bands at 92 k-points): 30 s on 4 vCPUs (AMD EPYC).", "r²SCAN single point with band energies, 2 runs (9 atoms, 288 k-points): 17 s (bands at 228 k-points) and 18 s (bands at 320 k-points) on 16 vCPUs (AMD EPYC).", "BoltzTraP2, band interpolation and Boltzmann transport, 2 runs (9 atoms, 6 bands): 3 s (92 irreducible k-points) and 3 s (228 irreducible k-points) on 4 vCPUs (Intel Xeon).", "Together these used 12 vCPU-minutes."]}}